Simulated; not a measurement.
{"formula": "Mg7Zn5", "space_group": "C2/m", "property": "electric field gradients and quadrupole couplings", "method": {"name": "r²SCAN", "program": "dft", "known_error": "In our tests on 74 crystals, 83 quadrupole couplings of various elements lay typically 10% from the measured ones, and within 25% four times in five, though small ones can be far off."}, "notes": ["The gradients are for atoms at rest. Vzz is the tensor's principal value of largest size. A coupling is the size of eQVzz/h, for the isotope's tabulated quadrupole moment Q (Stone, IAEA, INDC(NDS)-0833, 2021). A site's number counts its element's sites in the structure's order."], "caution": "Some of these results are doubtful; see the notes after them.", "values": {"sites": {"Mg1": {"Vzz_1e21_V_per_m2": 0.58, "asymmetry": 1.0, "isotope": "25Mg", "quadrupole_coupling_size_MHz": 2.81, "highest_NQR_line_MHz": 0.743}, "Mg2": {"Vzz_1e21_V_per_m2": -0.3, "asymmetry": 0.61, "isotope": "25Mg", "quadrupole_coupling_size_MHz": 1.43, "highest_NQR_line_MHz": 0.404}, "Mg3": {"Vzz_1e21_V_per_m2": 0.36, "asymmetry": 0.4, "isotope": "25Mg", "quadrupole_coupling_size_MHz": 1.73, "highest_NQR_line_MHz": 0.503}, "Mg4": {"Vzz_1e21_V_per_m2": 1.59, "asymmetry": 0.19, "isotope": "25Mg", "quadrupole_coupling_size_MHz": 7.66, "highest_NQR_line_MHz": 2.28}, "Zn1": {"Vzz_1e21_V_per_m2": 1.78, "asymmetry": 0.63, "Vzz_axis": "at 86° to its shortest bond (to Zn)", "isotope": "67Zn", "quadrupole_coupling_size_MHz": 5.25, "highest_NQR_line_MHz": 1.48}, "Zn2": {"Vzz_1e21_V_per_m2": 1.02, "asymmetry": 0.25, "Vzz_axis": "at 65° to its shortest bond (to Zn)", "isotope": "67Zn", "quadrupole_coupling_size_MHz": 3.01, "highest_NQR_line_MHz": 0.892}, "Zn3": {"Vzz_1e21_V_per_m2": 2.28, "asymmetry": 0.78, "Vzz_axis": "towards a neighbouring Zn", "isotope": "67Zn", "quadrupole_coupling_size_MHz": 6.73, "highest_NQR_line_MHz": 1.85}}}, "structure": {"cell": {"a": 10.151, "b": 4.583, "c": 9.516, "beta": 94.11}, "sites": [["Mg", "2a", 0, 0, 0], ["Mg", "4i", 0.1784, 0, 0.7541], ["Mg", "4i", 0.3473, 0, 0.4963], ["Mg", "4i", 0.4796, 0, 0.7907], ["Zn", "2c", 0, 0, 0.5], ["Zn", "4i", 0.146, 0, 0.2876], ["Zn", "4i", 0.2846, 0, 0.0541]], "relaxed_in": "r²SCAN", "starting_structure": "a calculated one from the Alexandria database"}, "ground_state": {"method": "r²SCAN", "program": "dft", "energy_above_hull_meV_per_atom": 62, "magnetic_order": "none"}, "notes_on_the_results": {"notes": ["At Zn1, a coarser mesh of k-points changes the gradient by 6%.", "At Zn2, a coarser mesh of k-points changes the gradient by 6%.", "At Mg1, Mg2, Mg3 and Mg4, a coarser mesh of k-points may change the gradient by up to a quarter, or by 0.04 × 10²¹ V/m² where it is small.", "Where the asymmetry is near 1, Vzz's sign and axis say little."]}, "run_times": {"this_property": ["r²SCAN single point with electric field gradients, 2 runs (12 atoms): 12 s (432 k-points) and 22 s (980 k-points) on 16 vCPUs (AMD EPYC)."]}}